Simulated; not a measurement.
{"formula": "TiIrZn", "space_group": "Cmcm", "property": "Mössbauer parameters", "of": {"nucleus": "193Ir"}, "method": {"name": "r²SCAN", "program": "dft", "known_error": "These runs use's own PAW data, which differ from the ground state's."}, "notes": ["Spin–orbit coupling is left out, which can move the gradients at and beside Ir. In our tests it moved some heavy elements' by next to nothing, and Bi's in Bi₂Se₃ by over half."], "values": {"sites": {"Ir": {"isomer_shift_mm_per_s": 1.49, "quadrupole_splitting_mm_per_s": 0.8, "Vzz_1e21_V_per_m2": 5.14, "asymmetry": 0.22, "Vzz_axis": "along b (towards a neighbouring Ti)"}}}, "structure": {"cell": {"a": 4.174, "b": 8.669, "c": 5.001}, "sites": [["Ti", "4c", 0, 0.2841, 0.25], ["Ir", "4c", 0, 0.6058, 0.25], ["Zn", "4a", 0, 0, 0]], "relaxed_in": "r²SCAN", "starting_structure": "a calculated one from the Alexandria database"}, "ground_state": {"method": "r²SCAN", "program": "dft", "energy_above_hull_meV_per_atom": 14, "magnetic_order": "none"}, "notes_on_the_results": {"notes": ["The parameters are for atoms at rest. Velocities are for the γ ray of 73 keV. The splitting has the sign of eQVzz, for the ground level's tabulated quadrupole moment Q of +751 mb (Stone, IAEA, INDC(NDS)-0833, 2021).", "By Löwdin's projections in the DFT code, Ir's d orbitals hold 8.21 electrons, and dxy + dx²−y² − (dxz + dyz)/2 − dz² is −0.04, with z along the axis of Vzz. These counts move charge from anions to cations, so they compare only between sites with like neighbours, and to about 0.03 electron. A positive imbalance makes Vzz more positive, but uneven p orbitals, which aren't counted, often outweigh it.", "The isomer shift is against Ir metal, from the density at the nucleus by a straight line that is fitted to the measured shifts of 7 sites. So few sites make the known error itself unsure, and five of them are complex ions, which we calculated in salts of our own choice.", "The remaining notes are on the crystal's structure and ground state.", "The crystal lies 14 meV per atom above another structure of this formula, one from OQMD in space group P-3m1."]}, "run_times": {"this_property": ["r²SCAN single point with electric field gradients (6 atoms, 4,480 k-points): 1.7 min on 4 vCPUs (Intel Xeon).", "r²SCAN single point with electric field gradients on a coarser k-mesh as a check (6 atoms, 2,160 k-points): 27 s on 4 vCPUs (Intel Xeon).", "r²SCAN single point (6 atoms, 960 k-points): 18 s on 4 vCPUs (Intel Xeon).", "Together these used 9.9 vCPU-minutes."]}}